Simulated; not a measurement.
{"formula": "Fe10Si", "space_group": "C2/m", "property": "surface energy and work function", "of": {"face": "(0 1 0)", "termination": "Fe10Si, with Fe10Si at 2.01 Å beneath it as cut"}, "method": {"name": "r²SCAN on a slab", "program": "dft", "known_error": "In our r²SCAN tests on four faces of Fe and Ni, work functions were 0.25 to 1.0 eV too low, and Fe's mean surface energy matched measurement; other magnets' are untested."}, "notes": ["The slab was started in the crystal's magnetic order, and no other was tried at the face.", "The surface stress is rough: in our test on one face of a metal, it went from 0.8 to 1.9 N/m with the mesh and the thickness.", "The moments are sizes, for each element's outermost atoms, however deep those lie. Each is within a sphere whose radius is about 0.4 of its atom's shortest bond, so a change in that bond at the face changes the value by that alone.", "The cut breaks 57.1 Fe–Fe (2.45 to 2.86 Å) and 12.7 Fe–Si (2.47 to 2.83 Å) bonds per nm², for the two new faces together.", "The slab is bare and stoichiometric. A learned potential (PET-OMat) chose its cut and starting positions, from which r²SCAN relaxed it. A reconstruction may have been missed, and no other thickness was tried.", "The remaining notes are on the crystal's structure and ground state.", "r²SCAN can give a metal moments that are too large, or that the real one lacks, and can choose the wrong order."], "structure": {"cell": {"a": 11.746, "b": 4.028, "c": 6.206, "beta": 120.16}, "sites": [["Fe", "4i", 0.0908, 0, 0.456], ["Fe", "4i", 0.1811, 0, 0.9074], ["Fe", "4i", 0.2705, 0, 0.3599], ["Fe", "4i", 0.3629, 0, 0.8165], ["Fe", "4i", 0.4556, 0, 0.2696], ["Si", "2a", 0, 0, 0]], "relaxed_in": "r²SCAN", "starting_structure": "a guess, made by putting other elements into another crystal's structure, and relaxing or resizing it with learned potentials", "slab": {"atoms": 66, "thickness_A": 12.1, "surface_cell": {"a": 6.21, "b": 10.16, "gamma": 91.7}}}, "values": {"surface_energy_J_per_m2": 2.45, "work_function_eV": 4.77, "tensile_surface_stress_averaged_over_directions_N_per_m": 1.6, "outer_atoms_move_out_from_slab_middle_A": {"Fe": -0.01, "Si": -0.05}, "moment_within_spheres_of_topmost_atoms_μB": {"Fe": 2.87}, "their_moment_within_spheres_in_the_crystal_μB": {"Fe": 2.66}}, "ground_state": {"method": "r²SCAN", "program": "dft", "energy_above_hull_meV_per_atom": 0, "magnetic_order": "ferromagnetic"}, "run_times": {"this_property": ["The learned potential PET-OMat, first guess at the structure, which DFT may not use (11 atoms): 10 s on 4 vCPUs (AMD EPYC).", "The learned potential PET-OMat, screening and relaxations of candidate slabs, 4 runs (at most 96 atoms): from 20 s (1 face) to 2.6 min (18 faces) on 16 vCPUs (AMD EPYC), summing to 4.0 min.", "r²SCAN relaxation in a fixed cell, 3 runs (66 atoms, spin-polarised, cell with vacuum): from 3.3 min (24 k-points, 4 steps) to 3.8 min (24 k-points, 5 steps) on 16 vCPUs (AMD EPYC), summing to 11 min.", "r²SCAN single point, 6 runs (spin-polarised): from 80 s (11 atoms, 1,848 k-points) to 6.3 min (66 atoms, 54 k-points, cell with vacuum) on 16 vCPUs (AMD EPYC), summing to 22 min.", "Together these used 9.9 vCPU-hours.", "These runs were for 3 cuts of its faces together."]}}